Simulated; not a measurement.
{"formula": "Cs2InTiI6", "space_group": "C2/m", "property": "band gap", "method": {"name": "HSE06, without phonons or spin–orbit coupling, but for the values that name the coupling", "program": "dft", "known_error": "In our tests on 44 magnetic insulators of 3d metals, HSE06 missed the measured gap, mostly an edge of absorption, by 0.7 eV on average, and was usually too wide."}, "notes": ["Whether the gap is direct is judged in the zone of the magnetic cell, which is twice as large as the crystal's primitive cell and folds its bands.", "HSE06 can hold up moments and open a false gap in a compound that is really a metal, as many with one d electron or a mixed valence are.", "That is with the moments along c, and is only an estimate, since a magnet's band edges may be other states in the two methods.", "The remaining notes are on the crystal's structure and ground state.", "The crystal's structure is within 0.1 Å of space group I4/m.", "r²SCAN+U+rVV10 can choose the wrong magnetic order, or give one to a crystal that really has none.", "A U can give moments to a compound with one d electron that really has none, as it does the metal SrVO₃, and VO₂, whose ions really pair.", "With a U, an order of the d orbitals can distort a crystal far more than it really does."], "structure": {"cell": {"a": 11.883, "b": 12.339, "c": 8.4, "beta": 134.82}, "sites": [["Cs", "4g", 0, 0.2501, 0], ["In", "2c", 0, 0, 0.5], ["Ti", "2d", 0, 0.5, 0.5], ["I", "4h", 0, 0.2671, 0.5], ["I", "4i", 0.219, 0, 0.4014], ["I", "4i", 0.3162, 0, 0.0356]], "relaxed_in": "r²SCAN+U+rVV10 (U = 1.4 eV on Ti)", "starting_structure": "a calculated one from the Open Quantum Materials Database"}, "values": {"band_gap_eV": 1.73, "gap_type": "indirect, but nearly direct", "least_direct_gap_eV": 1.75, "band_gap_with_spin_orbit_eV": 1.69, "sizes_of_the_largest_moments_within_atomic_spheres_μB": {"Ti": 0.94}}, "ground_state": {"method": "r²SCAN+U+rVV10", "program": "dft", "energy_above_hull_meV_per_atom": 38, "band_gap_eV": 1.1, "band_gap_with_spin_orbit_eV": 1.06, "magnetic_order": "antiferromagnetic"}, "notes_on_the_results": {"notes": ["The gap with spin–orbit coupling is HSE06's, less the 0.04 eV that the coupling takes from the gap in r²SCAN+U+rVV10 on this structure.", "The remaining notes are on the crystal's structure and ground state.", "The crystal's relaxation began in space group Fm-3m with 10 atoms in the primitive cell, and didn't keep that symmetry."]}, "run_times": {"this_property": ["HSE06 single point with band energies (20 atoms, 8 k-points, bands at 5 k-points, spin-polarised): 1.8 min on 32 vCPUs (Intel Xeon)."]}}